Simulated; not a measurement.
{"formula": "Zn2Cr2O7", "space_group": "Cm", "property": "electric field gradients and quadrupole couplings", "method": {"name": "r²SCAN+U (U = 1 eV on Cr)", "program": "dft", "known_error": "In our tests on 74 crystals, none a known magnet or with a U, 83 quadrupole couplings lay typically 10% from the measured ones, but small ones can be far off, and in four salts with nearly degenerate d orbitals Fe's Mössbauer splittings were mostly 1.6 to 3 times too large."}, "notes": ["The gradients are for atoms at rest. Vzz is the tensor's principal value of largest size. A coupling is the size of eQVzz/h, for the isotope's tabulated quadrupole moment Q (Stone, IAEA, INDC(NDS)-0833, 2021). A site's number counts its element's sites in the structure's order.", "The gradients are those of the magnetic state, whose order, uneven filling of the orbitals or slight distortion can give a site a gradient or an asymmetry that the structure's symmetry forbids. Where it makes a site's atoms differ, the largest is given. An NQR line leaves out the hyperfine field of that order, which would split it.", "The remaining notes are on the crystal's structure and ground state.", "r²SCAN+U can choose the wrong magnetic order, or give one to a crystal that really has none.", "With a U, an order of the d orbitals can distort a crystal far more than it really does."], "caution": "Some of these results are doubtful; see the notes after them.", "structure": {"cell": {"a": 6.55, "b": 8.399, "c": 5.051, "beta": 107}, "sites": [["Zn", "4b", 0, 0.1865, 0], ["Cr", "2a", 0.2059, 0, 0.6313], ["Cr", "2a", 0.6806, 0, 0.4474], ["O", "2a", 0.0709, 0, 0.2679], ["O", "2a", 0.4851, 0, 0.5863], ["O", "2a", 0.9145, 0, 0.7118], ["O", "4b", 0.1732, 0.3427, 0.2614], ["O", "4b", 0.2488, 0.1778, 0.8264]], "relaxed_in": "r²SCAN+U (U = 1 eV on Cr)", "starting_structure": "a calculated one from the Alexandria database"}, "values": {"sites": {"Zn": {"Vzz_1e21_V_per_m2": -3.58, "asymmetry": 0.64, "Vzz_axis": "towards a neighbouring O", "isotope": "67Zn", "quadrupole_coupling_size_MHz": 10.6, "highest_NQR_line_MHz": 2.97}, "Cr1": {"Vzz_1e21_V_per_m2": 3.19, "asymmetry": 0.41, "isotope": "53Cr", "quadrupole_coupling_size_MHz": 11.6, "highest_NQR_line_MHz": 5.95}, "Cr2": {"Vzz_1e21_V_per_m2": 1.71, "asymmetry": 0.98, "isotope": "53Cr", "quadrupole_coupling_size_MHz": 6.19, "highest_NQR_line_MHz": 3.55}, "O1": {"Vzz_1e21_V_per_m2": -9.3, "asymmetry": 0.29, "isotope": "17O", "quadrupole_coupling_size_MHz": 5.76, "highest_NQR_line_MHz": 1.7}, "O2": {"Vzz_1e21_V_per_m2": 4.65, "asymmetry": 0.91, "isotope": "17O", "quadrupole_coupling_size_MHz": 2.88, "highest_NQR_line_MHz": 0.772}, "O3": {"Vzz_1e21_V_per_m2": 4.57, "asymmetry": 0.12, "isotope": "17O", "quadrupole_coupling_size_MHz": 2.83, "highest_NQR_line_MHz": 0.846}, "O4": {"Vzz_1e21_V_per_m2": -4.22, "asymmetry": 0.88, "isotope": "17O", "quadrupole_coupling_size_MHz": 2.61, "highest_NQR_line_MHz": 0.704}, "O5": {"Vzz_1e21_V_per_m2": 5.29, "asymmetry": 0.25, "isotope": "17O", "quadrupole_coupling_size_MHz": 3.27, "highest_NQR_line_MHz": 0.97}}}, "ground_state": {"method": "r²SCAN+U", "program": "dft", "energy_above_hull_meV_per_atom": 78, "magnetic_order": "ferromagnetic"}, "notes_on_the_results": {"notes": ["Where the asymmetry is near 1, Vzz's sign and axis say little.", "The remaining notes are on the crystal's structure and ground state.", "The crystal's relaxation began in space group C2/m with 11 atoms in the primitive cell, and didn't keep that symmetry.", "The electrons with a U may settle in several states, and this is the lowest that a search found in this cell.", "In our tests on oxides of tetravalent or pentavalent Cr, so narrow a gap in r²SCAN with a U was typically a quarter of HSE06's. So it may be several times too narrow, though the only one that we could set against measurement was too wide."]}, "run_times": {"this_property": ["r²SCAN+U single point with electric field gradients (11 atoms, 360 k-points, spin-polarised): 33 s on 16 vCPUs (Intel Xeon)."]}}